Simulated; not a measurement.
{"formula": "Y2NiPdC", "space_group": "P4/mmm", "property": "Bader charges", "method": {"name": "r²SCAN, with Bader's analysis of the density", "program": "our DFT code", "known_error": "In our tests on over 100 crystals, our DFT code's and VASP's mean charges of an element differed by 0.01 e in the median, and by about 0.3 e at most, in perchlorates, where our DFT code's match a calculation with all the electrons."}, "notes": ["A Bader charge is not an oxidation state: in a salt it's usually smaller, and in an alloy it also counts how the atoms share the space.", "Our own script averages the atoms' charges, and gives any maximum of the density on a bond between two like atoms of a non-metal or metalloid to those atoms.", "Electrons between the atoms, as in an electride, count as an atom's unless the density has a maximum there."], "values": {"mean_charges_e": {"Y": 1.73, "Ni": -0.24, "Pd": -1.59, "C": -1.64}, "mean_basin_volumes_Å3": {"Y": 15.1, "Ni": 16.4, "Pd": 28.8, "C": 13.3}}, "structure": {"cell": {"a": 4.963, "c": 3.605}, "sites": [["Y", "2e", 0, 0.5, 0.5], ["Ni", "1a", 0, 0, 0], ["Pd", "1c", 0.5, 0.5, 0], ["C", "1b", 0, 0, 0.5]], "relaxed_in": "r²SCAN", "starting_structure": "a calculated one from the Alexandria database"}, "ground_state": {"method": "r²SCAN", "program": "our DFT code", "energy_above_hull_meV_per_atom": 46, "magnetic_order": "none"}, "run_times": {"this_property": ["Our DFT code, r²SCAN single point with Bader charges (5 atoms, 980 k-points): 15 s on 4 vCPUs (AMD EPYC)."]}}